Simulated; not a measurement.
{"formula": "CdPaBr6", "space_group": "C2/m", "property": "effective masses", "method": {"name": "r²SCAN+rVV10 without spin–orbit coupling or phonons, as the bare bands' conductivity masses, averaged over each edge's carriers at 300 K", "program": "The DFT code and BoltzTraP2 26.3.1", "known_error": "We have no test on magnets or on bands as narrow as its holes', whose masses depend strongly on the functional, and whose real carriers often hop as small polarons."}, "notes": ["A carrier's mass is the harmonic mean over directions.", "The distance to the next band is the least at one k-point, among the states within 0.1 eV of the edge.", "A density-of-states mass is that of one band with both spins which would hold as many carriers.", "The moments are held in their order, which a real crystal may have lost at 300 K. Another order, even of nearly the same energy, can halve or double a heavy mass.", "Values are capped at 50 mₑ. A heavier mass is only rough, and the interpolation's noise can make it far too light.", "In reality an actinide's 5f bands are much changed by spin–orbit coupling and by correlation, which are left out, so the figures for any edge that is made of them are only a rough guide.", "Coordinates of k are in the reciprocal axes of the conventional cell.", "The remaining notes are on the crystal's structure and ground state.", "Few compounds of Pa have been made, so a missing competing phase is likelier than usual.", "A partly filled 5f shell has several states in r²SCAN, and a calculation can end in one that is up to 0.1 eV per atom above the lowest, with another gap and another ranking of the magnetic orders.", "r²SCAN puts the filled 5f levels of protactinium too high and the empty ones too low, so the real gap may be much wider than r²SCAN's, as it was by 1.5 to 2 eV in our tests of three dioxides.", "With spin–orbit coupling a gap in r²SCAN+rVV10 is usually too narrow, so it needn't be nearer the real one than the gap without.", "r²SCAN+rVV10 can choose the wrong magnetic order, or give one to a crystal that really has none."], "caution": "Some of these results are doubtful; see the notes after them.", "values": {"electron_mass_mₑ": 1.9, "electron_masses_by_direction_mₑ": {"at 4° from [10−1]": 1.2, "at 4° from [101]": 1.7, "along b": 6.5}, "electron_mass_within_layers_mₑ": 1.4, "electron_density_of_states_mass_mₑ": 2.0, "effective_density_of_conduction_states_at_300_K_per_cm3": 7.1e+19, "conduction_bottom_at": "near k = (0.25, 0, −0.21)", "distance_to_the_next_conduction_band_of_its_spin_eV": 0.18, "distance_to_the_conduction_bottom_of_the_other_spin_eV": 0.42, "hole_mass_mₑ": "over 50", "hole_masses_by_direction_mₑ": {"along b": "over 50", "at 2° from the normal to the bc plane": "over 50", "at 2° from c": "over 50"}, "hole_mass_within_layers_mₑ": "over 50", "hole_density_of_states_mass_mₑ": 23, "effective_density_of_valence_states_at_300_K_per_cm3": 2.8e+21, "valence_top_at": "Γ", "distance_to_the_next_valence_band_of_its_spin_eV": 2.04, "distance_to_the_valence_top_of_the_other_spin_eV": 2.07}, "structure": {"cell": {"a": 6.867, "b": 11.775, "c": 6.87, "beta": 109.32}, "sites": [["Cd", "2a", 0, 0, 0], ["Pa", "2d", 0, 0.5, 0.5], ["Br", "4i", 0.2532, 0, 0.7474], ["Br", "8j", 0.2435, 0.1662, 0.2442]], "relaxed_in": "r²SCAN+rVV10", "starting_structure": "a calculated one from the Alexandria database"}, "ground_state": {"method": "r²SCAN+rVV10", "program": "dft", "energy_above_hull_meV_per_atom": 42, "magnetic_order": "ferromagnetic", "kind_of_order_is_decided_in_this_method": false}, "notes_on_the_results": {"notes": ["The valence band comes within 0.02 eV of its top at a point near k = (0.25, 0, −0.21) too.", "Holes, whose edge lies at Γ: 530 mₑ along b, 720 at 2° from the normal to the bc plane and 1400 at 2° from c, with a harmonic mean of 750. Within the layers the mass runs from 720 mₑ at 2° from the normal to the bc plane to 1400 at 2° from c, with a harmonic mean of 940. Their band comes within 0.02 eV of that edge at a point near k = (0.25, 0, −0.21), where the gap counts as direct. Their density-of-states mass, that of one band with both spins which would hold as many carriers as all their valleys do, is 23.4 mₑ. At the edge's own wavevector, the next band of its spin lies 2.22 eV lower. Among the states within 0.1 eV of the edge, that vertical distance falls to about 2.04 eV. The other spin's edge lies about 2.07 eV lower.", "HSE06 puts the conduction bottom at Γ, so the electrons' masses may differ from these.", "The gap of these bands, 1.01 eV, is well under HSE06's, 2.79, so their edges may be other states than the real ones, or have other shapes.", "The remaining notes are on the crystal's structure and ground state.", "The ground state's moments on protactinium are the spins alone, without the orbital moments that spin–orbit coupling brings. The real moments on protactinium, and their order, may be quite different, or they may vanish.", "The magnetic order is undecided, since the lowest states are too close to rank with confidence.", "The gap depends on the order: in r²SCAN+rVV10 and on the same k-points, another state, with opposed spins and no net moment, has a gap that is 0.09 eV wider."]}, "run_times": {"this_property": ["r²SCAN+rVV10 single point with band energies, 6 runs (8 atoms, 192 k-points, spin-polarised): from 6 s (bands at 2 k-points) to 38 s (bands at 320 k-points) on 16 vCPUs, summing to 2.3 min.", "BoltzTraP2, band interpolation and Boltzmann transport (8 atoms, 6 bands, 486 irreducible k-points): 5 s on 4 vCPUs (AMD EPYC).", "Together these used 37 vCPU-minutes."]}}